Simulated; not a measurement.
{"formula": "RbTl2VSe4", "space_group": "I-42m", "property": "electric field gradients and quadrupole couplings", "method": {"name": "r²SCAN+rVV10", "program": "dft", "known_error": "In our tests on 74 crystals, 83 quadrupole couplings of various elements lay typically 10% from the measured ones, and within 25% four times in five, though small ones can be far off."}, "notes": ["The gradients are for atoms at rest. Vzz is the tensor's principal value of largest size. A coupling is the size of eQVzz/h, for the isotope's tabulated quadrupole moment Q (Stone, IAEA, INDC(NDS)-0833, 2021).", "Spin–orbit coupling is left out, which can move the gradients at and beside Tl. In our tests it moved some heavy elements' by next to nothing, and Bi's in Bi₂Se₃ by over half.", "We haven't compared a gradient at Tl with measurement, so the known error doesn't cover it.", "The remaining notes are on the crystal's structure and ground state.", "The gap in r²SCAN+rVV10 is typically 20 to 30% too narrow, by our tests."], "caution": "Some of these results are doubtful; see the notes after them.", "structure": {"cell": {"a": 7.707, "c": 8.123}, "sites": [["Rb", "2a", 0, 0, 0], ["Tl", "4c", 0, 0.5, 0], ["V", "2b", 0, 0, 0.5], ["Se", "8i", 0.1752, 0.1752, 0.3456]], "relaxed_in": "r²SCAN+rVV10", "starting_structure": "a calculated one from the Open Quantum Materials Database"}, "values": {"sites": {"Rb": {"Vzz_1e21_V_per_m2": -4.42, "asymmetry": 0.0, "isotope": "87Rb", "quadrupole_coupling_size_MHz": 14.3, "highest_NQR_line_MHz": 7.13}, "Tl": {"Vzz_1e21_V_per_m2": -13.7, "asymmetry": 0.29}, "V": {"Vzz_1e21_V_per_m2": 2.62, "asymmetry": 0.0, "Vzz_axis": "along c", "isotope": "51V", "quadrupole_coupling_size_MHz": 3.29, "highest_NQR_line_MHz": 0.705}, "Se": {"Vzz_1e21_V_per_m2": -5.95, "asymmetry": 0.99}}}, "ground_state": {"method": "r²SCAN+rVV10", "program": "dft", "energy_above_hull_meV_per_atom": 6, "magnetic_order": "none"}, "notes_on_the_results": {"notes": ["By Löwdin's projections, V's d orbitals hold 3.74 electrons, and dxy + dx²−y² − (dxz + dyz)/2 − dz² is +0.09, with z along the axis of Vzz. These counts move charge from anions to cations, so they compare only between sites with like neighbours, and to about 0.03 electron. A positive imbalance makes Vzz more positive, but uneven p orbitals, which aren't counted, often outweigh it.", "Where the asymmetry is near 1, Vzz's sign and axis say little."]}, "run_times": {"this_property": ["r²SCAN+rVV10 single point with electric field gradients (8 atoms, 192 k-points): 43 s on 4 vCPUs (Intel Xeon).", "r²SCAN+rVV10 single point (8 atoms, 192 k-points): 40 s on 4 vCPUs (Intel Xeon).", "Together these used 5.5 vCPU-minutes."]}}